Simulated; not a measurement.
{"guest": "H", "face": "Cu(100)", "about": "H in place of Cu, from the face inwards. That bears on whether it gathers at the face of a growing film of Cu, or is buried in it.", "method": "Plane-wave PAW DFT in VASP 6.6.1, with its usual datasets at 450 eV. rev-vdW-DF2 made the structures, from the proposals of the learned potential PET-MAD. RPBE, BEEF-vdW and r²SCAN+rVV10 are single points on those, with all lengths scaled to each one's own lattice. The face is an ideal one, in a small cell with no other defect, and energies are electronic unless they say otherwise. The slab is Cu63, 10.8 Å thick with its lowest 18 atoms held, in a cell of 0.59 nm² by 24.3 Å. Its k-mesh is 3×3 for structures and 7×7 for energies, which are extrapolated from a Gaussian smearing of 0.2 eV, and have a dipole correction. The slab's runs have no spin, and each state was tested for a magnet from one start in rev-vdW-DF2. Against rev-vdW-DF2's, lengths are +2.0% in RPBE, +1.6% in BEEF-vdW, -1.0% in r²SCAN+rVV10. The guest is counted from ½ H2, in the gas, and the atom that it replaces from solid Cu.", "search": "One Cu atom was replaced in each of 4 of its planes. At each site, PET-MAD relaxed 32 starts up to 1.5 Å off the site, and DFT the lowest one or two that stayed within 2.4 Å of it and left the other atoms on theirs. Any structure in which whole planes of the film had slid was set aside, even if lower, since these values are for the unfaulted film. The guest may be lower between the atoms, on top of the face, or where a neighbour has filled the site, none of which is sought here, and nor is any barrier.", "known_errors": ["Our check against measurements, mostly quoted ones, had only lone atoms in pure metals, with no halogen and only two on a lattice site. It added the interstitials' zero-point energies. For the deepest H's energy against the enthalpy of solution in the bulk, in 14 cases (H), rev-vdW-DF2 was off by a mean 0.11 eV (24% of their mean size), and by 21% in the changes between them, which met our mark. The first figure is 42% in RPBE, 52% in BEEF-vdW and 23% in r²SCAN+rVV10. For the face's state against the deepest, beside the enthalpy of segregation, in 15 cases (C, S, Si and H), rev-vdW-DF2 was off by a mean 0.29 eV (23% of their mean size), and by 56% in the changes between them, which missed our mark. The first figure is 25% in RPBE, 25% in BEEF-vdW and 30% in r²SCAN+rVV10. Those on a lattice site were off by 0.70 eV (50%) and 0.75 eV (79%), against measurements that we had marked beforehand as weak.", "In random samples, the differences between a case's states and tops moved by a mean 0.01 eV (1% of their mean size) and at most 0.10 eV, in 174 cases, with two more k-points each way in rev-vdW-DF2. Lone atoms' formation energies then moved by a mean 0.01 eV (1% of their mean size) and at most 0.14 eV, in 171 cases. The Bader charges' grid wasn't tested.", "Our DFT code, a second code with its own datasets, differed on the energies between states and tops by a mean 0.02 eV (1% of their mean size) and at most 0.14 eV, in 122 cases, and in r²SCAN+rVV10 by a mean 0.02 eV (1% of their mean size) and at most 0.15 eV, in 122 cases. It didn't repeat the formation energies.", "On lattice sites, a larger slab moved those differences in rev-vdW-DF2 by a mean 0.11 eV (13% of their mean size) and at most 0.53 eV, in 18 cases, and the formation energies by a mean 0.09 eV (5% of their mean size) and at most 0.59 eV, in 20 cases.", "Between the atoms, a larger slab moved those differences in rev-vdW-DF2 by a mean 0.08 eV (4% of their mean size) and at most 0.37 eV, in 9 cases, and the formation energies by a mean 0.05 eV (4% of their mean size) and at most 0.20 eV, in 9 cases.", "With three times the starts, on the same potential, 1 of 119 states and 1 of 15 tops were new or over 0.05 eV lower."], "sites": [{"site_under_the_outermost_atoms_Å": 0.0, "the_guest_lies": "at the side of the vacancy, whose own cost these energies include", "formation_energy_eV": {"rev-vdW-DF2": 0.32, "RPBE": 0.41, "BEEF-vdW": 0.46, "r²SCAN+rVV10": 0.25, "range": "0.21 eV, 58% of their mean size", "signs": "agree"}, "energy_over_that_at_5.4_Å_eV": {"rev-vdW-DF2": -0.96, "RPBE": -0.88, "BEEF-vdW": -0.91, "r²SCAN+rVV10": -1.07, "range": "0.19 eV, 20% of their mean size", "signs": "agree"}, "in_rev-vdW-DF2": {"move_off_the_site_Å": 2.18, "height_over_the_clean_face's_outermost_atoms_Å": 0.67, "nearest_neighbours_Å": {"Cu": [1.69, 1.84, 1.84]}, "bader_charge_e": -0.27, "largest_move_of_a_film_atom_Å": 0.11, "it_and_its_neighbours_Å": "H 0.00 0.00 0.67; Cu -1.11 1.10 0.03; Cu 1.41 0.99 0.03; Cu -1.00 -1.41 0.03"}}, {"site_under_the_outermost_atoms_Å": 1.8, "the_guest_lies": "at the side of the vacancy, whose own cost these energies include", "formation_energy_eV": {"rev-vdW-DF2": 0.58, "RPBE": 0.62, "BEEF-vdW": 0.72, "r²SCAN+rVV10": 0.51, "range": "0.21 eV, 35% of their mean size", "signs": "agree"}, "energy_over_that_at_5.4_Å_eV": {"rev-vdW-DF2": -0.7, "RPBE": -0.66, "BEEF-vdW": -0.65, "r²SCAN+rVV10": -0.8, "range": "0.15 eV, 21% of their mean size", "signs": "agree"}, "in_rev-vdW-DF2": {"move_off_the_site_Å": 2.24, "height_over_the_clean_face's_outermost_atoms_Å": 0.49, "nearest_neighbours_Å": {"Cu": [1.83, 1.83, 1.84, 1.84]}, "bader_charge_e": -0.26, "largest_move_of_a_film_atom_Å": 0.05, "it_and_its_neighbours_Å": "H 0.00 0.00 0.49; Cu -1.25 -1.24 -0.02; Cu 1.25 1.25 -0.02; Cu 1.25 -1.25 -0.01; Cu -1.25 1.26 -0.02"}}, {"site_under_the_outermost_atoms_Å": 3.6, "the_guest_lies": "at the side of the vacancy, whose own cost these energies include", "formation_energy_eV": {"rev-vdW-DF2": 1.31, "RPBE": 1.31, "BEEF-vdW": 1.4, "r²SCAN+rVV10": 1.34, "range": "0.09 eV, 7% of their mean size", "signs": "agree"}, "energy_over_that_at_5.4_Å_eV": {"rev-vdW-DF2": 0.03, "RPBE": 0.03, "BEEF-vdW": 0.03, "r²SCAN+rVV10": 0.03, "range": "0.00 eV, of values near zero", "signs": "too near zero to tell"}, "in_rev-vdW-DF2": {"move_off_the_site_Å": 1.7, "height_over_the_clean_face's_outermost_atoms_Å": -3.55, "nearest_neighbours_Å": {"Cu": [1.81, 1.81, 1.82, 1.82, 1.91]}, "bader_charge_e": -0.2, "largest_move_of_a_film_atom_Å": 0.04, "it_and_its_neighbours_Å": "H 0.00 0.00 -3.55; Cu -0.06 0.06 -1.74; Cu -0.06 0.06 -5.36; Cu -1.34 -1.23 -3.55; Cu 1.23 1.34 -3.55; Cu -1.35 1.35 -3.55"}}, {"site_under_the_outermost_atoms_Å": 5.4, "the_guest_lies": "at the side of the vacancy, whose own cost these energies include", "formation_energy_eV": {"rev-vdW-DF2": 1.28, "RPBE": 1.28, "BEEF-vdW": 1.37, "r²SCAN+rVV10": 1.31, "range": "0.09 eV, 7% of their mean size", "signs": "agree"}, "in_rev-vdW-DF2": {"move_off_the_site_Å": 1.72, "height_over_the_clean_face's_outermost_atoms_Å": -7.08, "nearest_neighbours_Å": {"Cu": [1.82, 1.82, 1.82, 1.82, 1.88]}, "bader_charge_e": -0.21, "largest_move_of_a_film_atom_Å": 0.03, "it_and_its_neighbours_Å": "H 0.00 0.00 -7.08; Cu 1.29 -1.29 -7.14; Cu -1.29 -1.29 -7.14; Cu 1.29 1.29 -7.14; Cu -1.29 1.29 -7.14; Cu 0.00 0.00 -8.97"}}], "run_times": ["rev-vdW-DF2 single points on a crystal at several volumes in VASP (1 atoms): 406 s on 16 vCPUs (AMD EPYC).", "RPBE single points on a crystal at several volumes in VASP (1 atoms): 24 s on 16 vCPUs (AMD EPYC).", "BEEF-vdW single points on a crystal at several volumes in VASP (1 atoms): 333 s on 16 vCPUs (AMD EPYC).", "r²SCAN+rVV10 single points on a crystal at several volumes in VASP (1 atoms): 81 s on 16 vCPUs (AMD EPYC).", "a search with the learned potential PET-MAD, 5 runs (63 atoms): 34 to 108 s each on 16 vCPUs (AMD EPYC, Intel Xeon).", "rev-vdW-DF2 relaxation of a slab in VASP, with the learned potential PET-MAD choosing the steps, 8 runs (63 atoms): 601 to 1,018 s each on 16 vCPUs (AMD EPYC, Intel Xeon).", "rev-vdW-DF2 single point on a slab in VASP, with Bader's charges by critic2, 6 runs (63 atoms): 1,258 to 1,595 s each on 16 vCPUs (AMD EPYC, Intel Xeon).", "RPBE, BEEF-vdW and r²SCAN+rVV10 single points on a slab in VASP, 5 runs (63 atoms): 4,601 to 7,304 s each on 16 vCPUs (AMD EPYC, Intel Xeon).", "rev-vdW-DF2 test for spin in VASP, 5 runs (63 atoms): 1,092 to 1,705 s each on 16 vCPUs (AMD EPYC, Intel Xeon).", "rev-vdW-DF2 relaxation of a molecule, and its single points in four functionals, in VASP (2 atoms): 132 s on 16 vCPUs (AMD EPYC)."]}